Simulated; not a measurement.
{"formula": "RbTlMgI4", "space_group": "P2_1/m", "property": "Bader charges", "method": {"name": "r²SCAN+rVV10, with Bader's analysis of the density", "program": "our DFT code", "known_error": "In our tests on over 100 crystals, our DFT code's and VASP's mean charges of an element differed by 0.01 e in the median, and by about 0.3 e at most, in perchlorates, where our DFT code's match a calculation with all the electrons."}, "notes": ["A Bader charge is not an oxidation state: in a salt it's usually smaller, and in an alloy it also counts how the atoms share the space.", "Our own script averages the atoms' charges, and gives any maximum of the density on a bond between two like atoms of a non-metal or metalloid to those atoms.", "The values leave out spin–orbit coupling.", "The remaining notes are on the crystal's structure and ground state.", "Without spin–orbit coupling, the gap in r²SCAN+rVV10 of a halide of Tl or Pb is typically about 10% too narrow.", "With spin–orbit coupling a gap in r²SCAN+rVV10 is usually too narrow, so it needn't be nearer the real one than the gap without."], "values": {"mean_charges_e": {"Rb": 0.84, "Tl": 0.63, "Mg": 1.65, "I": -0.78}, "mean_basin_volumes_Å3": {"Rb": 30.6, "Tl": 33.8, "Mg": 6.9, "I": 56.1}}, "structure": {"cell": {"a": 7.868, "b": 8.079, "c": 9.804, "beta": 107.85}, "sites": [["Rb", "2e", 0.2476, 0.25, 0.437], ["Tl", "2e", 0.2732, 0.25, 0.9468], ["Mg", "2e", 0.7209, 0.25, 0.8102], ["I", "2e", 0.9146, 0.25, 0.624], ["I", "2e", 0.9168, 0.25, 0.09], ["I", "4f", 0.5124, 0.0081, 0.2489]], "relaxed_in": "r²SCAN+rVV10", "starting_structure": "a calculated one from the Alexandria database"}, "ground_state": {"method": "r²SCAN+rVV10", "program": "our DFT code", "energy_above_hull_meV_per_atom": 27, "magnetic_order": "none"}, "run_times": {"this_property": ["Our DFT code, r²SCAN+rVV10 single point with Bader charges (14 atoms, 72 k-points): 16 s on 16 vCPUs (Intel Xeon)."]}}